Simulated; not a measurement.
{"formula": "ScZr2Si2", "space_group": "P4/mbm", "property": "optical response and colour of a metal", "method": {"name": "r²SCAN", "program": "dft", "known_error": "In our tests on 21 metals, its reflectance near 633 nm missed the measured one by 4 percentage points in the median, but by 19 to 28 in copper, TiN and AuAl₂, and in an earlier test by 38 in VN."}, "notes": ["The spectrum is that of independent particles, without local fields or spin–orbit coupling. The free electrons' damping isn't calculated, but taken as 0.1 eV. The transitions between bands are smeared by 0.1 eV, and their lifetimes, which would smooth peaks and dips, are left out.", "A reflectance is a flat surface's at normal incidence, and the colour is that of its mirror reflection in daylight. They and ε are means over polarisations. The film is free-standing and has that mean ε, and the sunlight is AM1.5G. The sphere is far smaller than the wavelength, and a value for a range is a mean over photon energy.", "These are the figures of the magnetic order that is given, and can change much with that order. The plasma energy and colour can be far off if the moments are false.", "The lowest plasmon is taken as the first energy at which ε₁ rises through zero with an ε₂ under 2, or under 5 if that zero is sharp. The strongest peak of energy loss can lie far higher. Over 8 eV ε₁ often grazes zero, so the plasmon can be many eV wide, and another zero could have counted. Its energy hasn't been tested against measurement."], "caution": "The crystal's structure or ground state is in some doubt; see the notes after the results.", "values": {"unscreened_plasma_energy_of_free_electrons_eV": 2.54, "least_unscreened_plasma_energy_over_polarisations_eV": 2.44, "polarisation_of_plasmon_and_onset": "along c", "lowest_plasmon_eV": 16.9, "interband_onset_eV": null, "reflectance_percent": {"450 nm": 45, "550 nm": 49, "633 nm": 51, "650 nm": 51}, "permittivity_at_633_nm": {"ε1": 7.6, "ε2": 21}, "interband_ε2": {"0.5 eV": 42, "0.75 eV": 39, "1 eV": 31, "1.25 eV": 25, "1.5 eV": 17, "2 eV": 21, "3 eV": 14, "5 eV": 10}, "colour_CIELAB": {"L*": 76, "a*": 1, "b*": 5, "C*": 5}, "sunlight_absorbed_by_an_opaque_piece_percent": 48, "daylight_through_a_10_nm_film_percent": 24, "width_of_hyperbolic_range_eV": 0.0, "absorption_of_a_small_sphere_in_water_um2_per_um3": {"400 to 700 nm": 14, "700 to 1350 nm": 5.3}, "mean_interband_ε2_from_800_to_2500_nm": 30}, "structure": {"cell": {"a": 7.08, "c": 3.751}, "sites": [["Sc", "2a", 0, 0, 0], ["Zr", "4h", 0.1708, 0.6708, 0.5], ["Si", "4g", 0.3765, 0.8765, 0]], "relaxed_in": "r²SCAN", "starting_structure": "a calculated one from the Alexandria database"}, "ground_state": {"method": "r²SCAN", "program": "dft", "energy_above_hull_meV_per_atom": 21, "magnetic_order": "ferromagnetic", "kind_of_order_is_decided_in_this_method": false}, "notes_on_the_results": {"notes": ["The free electrons' plasma energy is 2.54 eV (2.4 across c and 2.7 along c). The plasmon is given for light polarised along c, where the crystal conducts best. That polarisation's ε₁ first rises through zero at 0.48 eV, but with an ε₂ of 39 that is too damped to count as a plasmon. The lowest zero that is sharp, or has little loss, is the plasmon at 16.90 eV.", "Up to 8 eV, the mean ε₂ of the transitions between bands has a local peak of 11 at 6.1 eV. For light polarised along c, the ε₂ of the transitions between bands is already over 1 at 0.3 eV, the lowest energy that is looked at, so no onset is given. A clear window, in which it stays under 1 just above the plasmon, is looked for only where the plasmon lies under 5 eV.", "The absorption of a small sphere of it in water has no strong, clear peak between 0.5 and 5 eV, but rises to 46 μm² per μm³ by 5 eV. The sphere's plasmon needs ε₁ near −3.5 and a small ε₂.", "From 5.01 eV to 6.18 eV, ε₁ is negative for one polarisation and positive for another, and that is the widest of several such stretches. But to count as hyperbolic it has to be larger in size than ε₂ in both, and no such range is 0.05 eV wide. Within that stretch it comes nearest at 5.63 eV, where ε is 1.4 + 8.1i across c and −1.5 + 8.5i along c.", "The remaining notes are on the crystal's structure and ground state.", "The magnetic order is undecided, since a rougher run with opposed spins, which are slight within the atomic spheres, ended near or below parallel spins and wasn't followed up. DFT often gives a metal weak moments that the real one lacks, so this one's may not be real."]}, "run_times": {"this_property": ["r²SCAN single point with independent-particle optics (10 atoms, 450 k-points, 225-point k-mesh for the optics, 131 bands, k·p interpolation between the k-points, spin-polarised): 81 s on 4 vCPUs (AMD EPYC)."]}}